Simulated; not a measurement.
{"formula": "NaYTe4O10", "space_group": "P4_2/nbc", "property": "relaxed structure and ground state", "method": {"name": "rev-vdW-DF2", "program": "VASP 6.6.1", "in_general": "The crystal is relaxed with density functional theory in VASP, a plane-wave PAW code, using rev-vdW-DF2, a nonlocal van der Waals functional, with spin. DFT starts from a learned potential's guess (PET-MAD or PET-OMat) where that lies near the starting structure, and from the starting structure too where the guess goes far. A few collinear magnetic orders are tried wherever a moment survives, and the relaxation keeps the starting symmetry unless such an order lowers it. All this is at 0 K, for perfectly ordered crystals, without zero-point energy, spin–orbit coupling or a Hubbard U. VASP gives the energies, forces and stresses, and our own optimiser moves the atoms and the cell, with the stress corrected for the finite cutoff."}, "structure": {"origin_choice": 2, "cell": {"a": 8.958, "c": 13.489}, "sites": [["Na", "4c", 0.25, 0.25, 0.25], ["Y", "4a", 0.25, 0.25, 0], ["Te", "16k", 0.0349, 0.5585, 0.12], ["O", "8j", 0.5489, 0.5489, 0.25], ["O", "16k", 0.0269, 0.1271, 0.9484], ["O", "16k", 0.092, 0.1727, 0.3723]], "relaxed_in": "rev-vdW-DF2", "starting_structure": "a measured one from the Crystallography Open Database", "before_relaxation": {"space_group": "P4_2/nbc", "origin_choice": 2, "cell": {"a": 8.934, "c": 13.485}, "sites": [["Na", "4c", 0.25, 0.25, 0.25], ["Y", "4a", 0.25, 0.25, 0], ["Te", "16k", 0.0348, 0.5557, 0.1218], ["O", "8j", 0.5466, 0.5466, 0.25], ["O", "16k", 0.03, 0.1254, 0.9464], ["O", "16k", 0.0924, 0.1694, 0.3716]]}}, "values": {"volume_Å3_per_atom": 16.91, "density_g_per_cm3": 4.8, "formation_energy_eV_per_atom": -1.672, "band_gap_eV": 3.12, "least_direct_gap_eV": 3.13, "magnetic_order": "none"}, "measured": ["Measured at 298 K: a = 8.934 Å and c = 13.485 Å (Kim et al., Inorganic Chemistry, 2014; COD 4341953). The relaxed volume is 0.6% larger. In the measured cell, the relaxed fractional coordinates put every atom within 0.05 Å of its measured place."], "notes_on_the_results": {"notes": ["Relaxed NaYTe₄O₁₀: space group P4_2/nbc, 64 atoms in the primitive cell, 16.91 Å³ per atom, 4.80 g/cm³", "Neighbours: Na has 6 O (4 at 2.28 and 2 at 2.55 Å). Y has 8 O (4 at 2.33 and 4 at 2.39 Å). Te has 4 O (3 at 1.89 to 2.00 and 1 at 2.46 Å) [TeO₃ trigonal pyramid]. O1 has 2 Te at 2.00 Å (135° apart) and 1 Na at 2.55 Å. O2 has 2 Te at 1.90 and 2.46 Å and 1 Y at 2.39 Å. O3 has 1 Te at 1.89 Å, 1 Na at 2.28 Å and 1 Y at 2.33 Å. The shortest Na–Y distance is 3.37 Å.", "Formation energy: −1.672 eV per atom, from bcc Na (space group Im-3m), hcp Y (space group P6_3/mmc), trigonal Te (space group P3_121) and O₂ molecules.", "Magnetism: no moments survive from a start with parallel spins.", "Band gap (rev-vdW-DF2): 3.12 eV, indirect, from a point near k = (0, 0, 0.22) to Γ. At their nearest, the two edges' k-points lie 0.10 Å⁻¹ apart. The least direct gap is 3.13 eV, at Γ. Here k is in the reciprocal axes of the conventional cell."]}, "run_times": {"this_calculation": ["The learned potential PET-MAD, first guess at the structure, which DFT may not use (64 atoms): 19 s on 4 vCPUs (AMD EPYC).", "VASP, rev-vdW-DF2 single point, 2 runs (64 atoms): 8.0 min (4 k-points, spin-polarised, light settings) and 12 min (36 k-points) on 32 vCPUs.", "The learned potential PET-OMat, finite-difference Hessian to precondition DFT's relaxation (64 atoms): 15 s on 4 vCPUs (AMD EPYC).", "VASP, rev-vdW-DF2 relaxation (64 atoms, 4 k-points, 3 steps): 8.9 min on 32 vCPUs (AMD EPYC).", "VASP, rev-vdW-DF2 single point with band energies (64 atoms, 8 k-points, bands at 60 k-points): 32 min on 32 vCPUs (AMD EPYC).", "Together these used 33 vCPU-hours."]}}